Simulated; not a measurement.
{"formula": "HgBr2·H2O", "space_group": "Cmc2_1", "property": "relaxed structure and formation energy", "method": {"name": "r²SCAN+rVV10", "program": "dft", "known_error": "On molecular and organic crystals with hydrogen in our tests, none with a Hubbard U, it put 14 formation energies 0.1 eV per atom below their measured enthalpies, and made volumes 5% too small, on average. Its competing phases and elements may have used any of our builds. Put on one zero, their energies agreed within 0.13 meV per atom in nine of ten, but about one magnetic run in fifty ended in another state."}, "notes": ["The values with spin–orbit coupling rest on a further run, with no atom moved. All the others leave it out.", "The hull is built from a list of measured and predicted phases of these elements, in the same method. Most of those were relaxed by a learned potential and then loosely by DFT, which in a few left the potential's cell as it was.", "The formation energy leaves out zero-point energy, which matters with so much hydrogen.", "Our list of phases has no other structure of this formula, so none was compared.", "The gap in r²SCAN+rVV10 is typically 20 to 30% too narrow, by our tests."], "caution": "Some of these results are doubtful; see the notes after them.", "structure": {"cell": {"a": 8.363, "b": 8.306, "c": 7.951}, "sites": [["Hg", "4a", 0, 0.2144, 0], ["O", "4a", 0, 0.0256, 0.2836], ["H", "8b", 0.0914, 0.0817, 0.332], ["Br", "8b", 0.2087, 0.2815, 0.5189]], "relaxed_in": "r²SCAN+rVV10", "before_relaxation": {"source": "a calculated one from the Alexandria database", "space_group": "Cmc2_1", "cell": {"a": 8.705, "b": 9.809, "c": 8.401}, "sites": [["Hg", "4a", 0, 0.1432, 0], ["O", "4a", 0, 0.099, 0.3321], ["H", "8b", 0.0891, 0.1522, 0.3689], ["Br", "8b", 0.2171, 0.3497, 0.499]]}}, "values": {"formation_energy_eV_per_atom": -0.724, "energy_above_hull_meV_per_atom": 81, "cohesive_energy_eV_per_atom": 2.59, "band_gap_eV": 2.42, "gap_is_direct": false, "least_direct_gap_eV": 2.45, "density_g_per_cm3": 4.55, "volume_Å3_per_atom": 23.01, "magnetic_order": "none", "formation_energy_with_spin_orbit_eV_per_atom": -0.721, "band_gap_with_spin_orbit_eV": 2.35, "least_direct_gap_with_spin_orbit_eV": 2.43, "dimensions_of_bonding": 1, "is_polar": true, "nearest_neighbours_Å": {"O–H": 0.97, "H–Br": 2.43, "Hg–Br": 2.44}, "neighbours": {"Hg": "2 Br at 2.44 Å and 2 O at 2.63 and 2.75 Å [HgBr₂O₂, with angles of 88, 93, 96 and 173°]", "O": "2 H at 0.97 Å (103° apart) and 2 Hg at 2.63 and 2.75 Å (Hg–O–Hg 166°)", "H": "1 O at 0.97 Å, facing 1 Br at 2.43 Å (O–H···Br 152°)", "Br": "1 H at 2.43 Å (bonded to another atom) and 1 Hg at 2.44 Å"}, "lowest_mixture_of_other_formulas": [{"formula": "HgBr2", "space_group": "Cmc2_1", "share_of_atoms": 0.5, "formation_energy_eV_per_atom": -0.542, "structure_is_from": "the Materials Project"}, {"formula": "H2O", "space_group": "R-3", "share_of_atoms": 0.5, "formation_energy_eV_per_atom": -1.067, "structure_is_from": "the Materials Project"}], "energy_above_that_mixture_meV_per_atom": 81}, "notes_on_the_results": {"notes": ["DFT reaches this structure both by itself and after a learned potential has taken the relaxation's first steps. No distortion of lower symmetry was looked for, except any that an order of spins or orbitals brings, so the crystal may be unstable against one.", "The crystal's relaxation moved far from the starting structure.", "Through its 2 O and 2 Br, Hg shares corners with 2 Hg (Hg–O–Hg 166°).", "The strongest bonds, judged by their lengths, form chains, and the shortest contact between those is H–Br at 2.43 Å. Between atoms other than H it is O–Br at 3.33 Å.", "The formation energy is relative to solid Hg, O₂ molecules, H₂ molecules and solid Br₂.", "No moments survive from a start with parallel spins.", "The band gap is indirect, from the zone-boundary point k = (1, 0, 0) to Γ. The least direct gap lies at Γ. Here k is in the reciprocal axes of the conventional cell."]}, "run_times": {"relaxation_and_ground_state": ["The learned potential PET-MAD, first guess at the structure, which DFT may not use (12 atoms): 15 s on 4 vCPUs (Intel Xeon).", "r²SCAN+rVV10 single point, 3 runs (12 atoms, 32 k-points): from 16 s to 43 s (spin-polarised) on 4 vCPUs (Intel Xeon), summing to 86 s.", "r²SCAN+rVV10 relaxation, 4 runs (12 atoms): from 15 s (32 k-points, 2 steps) to 79 s (32 k-points, 12 steps) on 4 vCPUs (Intel Xeon), summing to 2.8 min.", "r²SCAN+rVV10 relaxation (12 atoms, 150 k-points, 2 steps): 20 s on 16 vCPUs (Intel Xeon).", "r²SCAN+rVV10 single point with band energies (12 atoms, 32 k-points, bands at 59 k-points): 6 s on 16 vCPUs (AMD EPYC).", "r²SCAN+rVV10 single point with band energies (12 atoms, 32 k-points, bands at 8 k-points): 19 s on 4 vCPUs (Intel Xeon).", "r²SCAN+rVV10+SOC single point with band energies (12 atoms, 32 k-points, bands at 10 k-points): 6 s on 16 vCPUs (AMD EPYC).", "Together these used 28 vCPU-minutes."]}}